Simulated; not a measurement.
{"formula": "AgSF", "space_group": "P-1", "property": "Bader charges", "method": {"name": "r²SCAN, with Bader's analysis of the density", "program": "our DFT code", "known_error": "In our tests on over 100 crystals, our DFT code's and VASP's mean charges of an element differed by 0.01 e in the median, and by about 0.3 e at most, in perchlorates, where our DFT code's match a calculation with all the electrons."}, "notes": ["A Bader charge is not an oxidation state: in a salt it's usually smaller, and in an alloy it also counts how the atoms share the space.", "Our own script averages the atoms' charges, and gives any maximum of the density on a bond between two like atoms of a non-metal or metalloid to those atoms.", "Electrons between the atoms, as in an electride, count as an atom's unless the density has a maximum there.", "The remaining notes are on the crystal's structure and ground state.", "r²SCAN puts Cu's and Ag's filled d levels too high, so such a compound's gap is typically 1 to 2 eV too narrow, and can close."], "values": {"mean_charges_e": {"Ag": 0.79, "S": -0.04, "F": -0.76}, "mean_basin_volumes_Å3": {"Ag": 17.7, "S": 19.0, "F": 14.3}}, "structure": {"cell": {"a": 4.352, "b": 4.308, "c": 6.1, "alpha": 92.39, "beta": 94.55, "gamma": 115.51}, "sites": [["Ag", "2i", 0.1503, 0.3326, 0.2772], ["S", "2i", 0.2799, 0.8921, 0.0582], ["F", "2i", 0.2265, 0.3788, 0.6436]], "relaxed_in": "r²SCAN", "starting_structure": "a calculated one from the Alexandria database"}, "ground_state": {"method": "r²SCAN", "program": "our DFT code", "energy_above_hull_meV_per_atom": 76, "magnetic_order": "none"}, "run_times": {"this_property": ["Our DFT code, r²SCAN single point with Bader charges (6 atoms, 880 k-points): 11 s on 16 vCPUs (AMD EPYC)."]}}